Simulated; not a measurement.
{"formula": "TaFe4Ga", "space_group": "F-43m", "property": "relaxed structure and formation energy", "method": {"name": "r²SCAN", "program": "dft", "known_error": "On magnetic metals in our tests, it missed measured formation enthalpies by 0.08 eV per atom and volumes by 2% on average. Its competing phases and elements may have used any of our builds. Put on one zero, their energies agreed within 0.13 meV per atom in nine of ten, but about one magnetic run in fifty ended in another state."}, "notes": ["A learned potential took the relaxation's first steps, and DFT finished it. No distortion of lower symmetry was looked for, except any that an order of spins or orbitals brings, so the crystal may be unstable against one.", "The values with spin–orbit coupling rest on a further run, with no atom moved and the spins started along c. All the others leave it out.", "The hull is built from a list of measured and predicted phases of these elements, in the same method. Most of those were relaxed by a learned potential and then loosely by DFT, which in a few left the potential's cell as it was.", "In our tests the cohesive energies of 22 transition metals missed by 0.4 eV per atom on average, and a compound carries its elements' errors in proportion.", "The states at the Fermi level are averaged over about 0.1 eV.", "The formation energy is relative to bcc Ta, ferromagnetic bcc Fe and α-Ga.", "Our list of phases has no other structure of this formula, so none was compared.", "r²SCAN puts the magnetic metals Cr, Fe and Co too low in energy beside many of their compounds, so one that has been made can seem unstable, most of all where that element is among its competing phases. In our tests, the formation energies of CoSb, Co₂P, Zr₂Co, HfCo₂, FeGe, FeSi and Cr₃Si lay about 0.1 to 0.2 eV per atom above measured ones, but those of Pt's alloys with Cr or Fe (CrPt₃, FePt, FePt₃ and Fe₃Pt) lay about as far below.", "The magnetic orders were compared without spin–orbit coupling, which is strong on Ta, and can change which is lowest.", "r²SCAN can give a metal moments that are too large, or that the real one lacks, and can choose the wrong order."], "values": {"formation_energy_eV_per_atom": -0.057, "energy_above_hull_meV_per_atom": 93, "cohesive_energy_eV_per_atom": 4.97, "band_gap_eV": 0.0, "states_at_fermi_level_per_eV_per_atom": 0.46, "unenhanced_sommerfeld_coefficient_mJ_per_K2_per_mol_of_atoms": 1.08, "density_g_per_cm3": 10.16, "volume_Å3_per_atom": 12.92, "magnetic_order": "ferrimagnetic", "kind_of_order_is_decided_in_this_method": true, "net_moment_μB_per_formula_unit": 7.78, "formation_energy_with_spin_orbit_eV_per_atom": -0.057, "band_gap_with_spin_orbit_eV": 0.0, "states_at_fermi_level_with_spin_orbit_per_eV_per_atom": 0.46, "dimensions_of_bonding": 3, "is_polar": false, "nearest_neighbours_Å": {"Fe–Fe": 2.39, "Fe–Ga": 2.81, "Ta–Fe": 2.81}, "neighbours": {"Ta": "12 Fe at 2.81 Å and 4 Ga at 2.93 Å", "Fe": "6 Fe (3 at 2.39 and 3 at 2.40 Å), 3 Ga at 2.81 Å and 3 Ta at 2.81 Å [icosahedron]", "Ga": "12 Fe at 2.81 Å and 4 Ta at 2.93 Å"}, "lowest_mixture_of_other_formulas": [{"formula": "Fe5Ga", "space_group": "C2/m", "share_of_atoms": 0.5, "formation_energy_eV_per_atom": -0.09, "structure_is_by_analogy": true}, {"formula": "Ta2Fe3Ga", "space_group": "P6_3/mmc", "share_of_atoms": 0.5, "formation_energy_eV_per_atom": -0.21, "structure_is_from": "Alexandria"}], "energy_above_that_mixture_meV_per_atom": 93}, "structure": {"cell": {"a": 6.768}, "sites": [["Ta", "4a", 0, 0, 0], ["Fe", "16e", 0.6246, 0.6246, 0.6246], ["Ga", "4c", 0.25, 0.25, 0.25]], "relaxed_in": "r²SCAN", "before_relaxation": {"source": "a calculated one from the Alexandria database", "space_group": "F-43m", "cell": {"a": 6.751}, "sites": [["Ta", "4a", 0, 0, 0], ["Fe", "16e", 0.6249, 0.6249, 0.6249], ["Ga", "4c", 0.25, 0.25, 0.25]]}}, "run_times": {"relaxation_and_ground_state": ["The learned potential PET-OMat, first guess at the structure, which DFT may not use (6 atoms): 9 s on 4 vCPUs (AMD EPYC).", "r²SCAN single point, 3 runs (6 atoms, spin-polarised): from 13 s (5×5×5 k-mesh) to 19 s (8×8×8 k-mesh, light settings) on 4 vCPUs (AMD EPYC), summing to 51 s.", "r²SCAN relaxation (6 atoms, 8×8×8 k-mesh, spin-polarised, 8 steps): 24 s on 4 vCPUs (AMD EPYC).", "r²SCAN relaxation, 2 runs (12 atoms, 256 k-points, spin-polarised): 18 s (9 steps) and 19 s (6 steps) on 16 vCPUs (AMD EPYC).", "r²SCAN single point, 12 runs: from 6 s (6 atoms, 8×8×8 k-mesh, light settings) to 35 s (12 atoms, 256 k-points, spin-polarised, light settings) on 4 vCPUs (AMD EPYC), summing to 4.0 min.", "r²SCAN single point, 2 runs (12 atoms, spin-polarised): 12 s (256 k-points, light settings) and 13 s (784 k-points) on 16 vCPUs (AMD EPYC).", "r²SCAN single point with band energies (6 atoms, 11×11×11 k-mesh, bands at 108 k-points, spin-polarised): 23 s on 4 vCPUs (AMD EPYC).", "r²SCAN single point with density of states (6 atoms, 6×6×6 k-mesh, 12×12×12 k-mesh for the density of states, spin-polarised): 13 s on 4 vCPUs (AMD EPYC).", "r²SCAN+SOC single point with density of states (6 atoms, 6×6×6 k-mesh, 12×12×12 k-mesh for the density of states): 26 s on 16 vCPUs (AMD EPYC).", "Together these used 48 vCPU-minutes."]}}